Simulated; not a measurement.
{"formula": "CdZnS2", "space_group": "P-4m2", "property": "electronic permittivity and Born charges", "method": {"name": "HSE06 perturbation theory, with the ions held, on the structure from r²SCAN", "program": "dft", "known_error": "In our tests of HSE06 on 19 crystals without moments, the electronic permittivity was typically 2% from the measured one, and at worst 35% too low."}, "notes": ["The indices and the reflectance, at normal incidence, hold well below the gap and above the vibrations, and the polarisability is by Clausius and Mossotti's relation. A single permittivity is a mean over directions, and the single index and the reflectance follow from the mean electronic permittivity. The principal indices are listed lowest first, and the birefringence is their spread.", "Tensors have x along a and y in the plane of a and b, and a Born tensor is that of the atom at its site's listed position, with a row for each direction of the field.", "The structure's stability wasn't tested in HSE06.", "The remaining notes are on the crystal's structure and ground state.", "The gap in r²SCAN is typically 20 to 30% too narrow, by our tests."], "structure": {"cell": {"a": 3.955, "c": 5.705}, "sites": [["Cd", "1a", 0, 0, 0], ["Zn", "1c", 0.5, 0.5, 0.5], ["S", "2g", 0, 0.5, 0.276]], "relaxed_in": "r²SCAN", "starting_structure": "a calculated one from the Materials Project"}, "values": {"electronic_permittivity": 5.18, "refractive_index": 2.28, "principal_refractive_indices": [2.269, 2.269, 2.289], "birefringence": 0.02, "reflectance_below_the_gap": 0.152, "electronic_polarisability_Å3_per_formula_unit": 12.4, "electronic_permittivity_tensor": [[5.15, 0, 0], [0, 5.15, 0], [0, 0, 5.24]], "born_charges_e": [{"site": "Cd", "mean": 2.15, "tensor": [[2.06, 0, 0], [0, 2.06, 0], [0, 0, 2.31]]}, {"site": "Zn", "mean": 2.06, "tensor": [[2.14, 0, 0], [0, 2.14, 0], [0, 0, 1.91]]}, {"site": "S", "mean": -2.1, "tensor": [[-2.2, 0, 0], [0, -2.0, 0], [0, 0, -2.11]]}]}, "ground_state": {"method": "r²SCAN", "program": "dft", "energy_above_hull_meV_per_atom": 20, "magnetic_order": "none"}, "notes_on_the_results": {"notes": ["The remaining notes are on the crystal's structure and ground state.", "Another structure of this formula, one built by analogy in space group I-42d, lies 12 meV per atom below the crystal."]}, "run_times": {"this_property": ["HSE06 single point (4 atoms, 75 k-points): 6 s on 16 vCPUs (AMD EPYC).", "HSE06 DFPT permittivity and Born charges with their ground state (4 atoms, 75 k-points, 384-point k-mesh for the field's response in a reduced basis, 800-point k-mesh for the sum of the electric susceptibility, 3×3×3 k-mesh for the exact exchange in that response): 3.8 min on 16 vCPUs (Intel Xeon).", "Together these used 63 vCPU-minutes."]}}